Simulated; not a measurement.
{"formula": "Ag4Sn2Te5", "space_group": "R-3m", "property": "orbital make-up of the electronic states", "method": {"name": "r²SCAN+rVV10, with Löwdin's projections of the states", "program": "our DFT code", "known_error": "In our tests on 61 crystals, our DFT code and VASP agreed within 0.05 eV on a centre and 1 point on a share nine times in ten, but another choice of orbitals often changes a share by 10 to 60% of itself, and typically moves a centre by 0.1 eV, or by 0.3 for an early metal's d and 0.7 for a metal's p."}, "notes": ["Our DFT code projects the states on free atoms' orbitals, made orthogonal by Löwdin's method, and our own script averages over energy, so counts and shares are approximate.", "A shell's centre is the mean energy of the middle 80% of its filled states, over all its element's atoms, and its marks are the means around their 10% and 90% points. Its count includes its share of the bonds, so a formally empty shell has one too.", "Energies are from the Fermi level, and states are counted down to −12 eV, or −17 for Sn 5s, Sn 5p, Te 5s and Te 5p. A shell may have gaps between its marks, so its centre is a mean and needn't be a level. Weight in a distant band can pull a mark far out, and the centre too.", "Densities of states are of both spins, and are converged to about 5%, except beside narrow peaks and in dips. Those at the Fermi level are averaged over about 0.1 eV, so beside a steep edge they take in its tail.", "The rest of the states lies in shells that aren't named, such as most elements' outer s, or in no orbital, as between the atoms. Most metals' empty p shells aren't projected on, so their neighbours' counts and shares take in part of that weight.", "These states are calculated without spin–orbit coupling, which would split Sn 5p and Te 5p."], "values": {"filled_shells": {"Ag 4d": {"electrons_per_atom": 9.9, "centre_eV": -4.28, "lower_mark_eV": -5.1, "upper_mark_eV": -2.8}, "Sn 5s": {"electrons_per_atom": 1.8, "centre_eV": -6.31, "lower_mark_eV": -9.5, "upper_mark_eV": -1.1}, "Sn 5p": {"electrons_per_atom": 2.0, "centre_eV": null, "lower_mark_eV": null, "upper_mark_eV": -1.3}, "Te 5s": {"electrons_per_atom": 1.8, "centre_eV": -11.41, "lower_mark_eV": -12.0, "upper_mark_eV": -7.4}, "Te 5p": {"electrons_per_atom": 4.5, "centre_eV": -2.79, "lower_mark_eV": -5.6, "upper_mark_eV": -0.6}}, "states_at_the_fermi_level_per_eV_per_atom": 0.47, "mean_states_per_eV_per_atom_in_ranges_from_the_fermi_level": {"−1.5 to 0 eV": 0.58, "−0.3 to 0 eV": 0.4, "0 to 0.3 eV": 0.4, "0 to 1.5 eV": 0.17}, "shares_at_the_fermi_level_percent": {"Te 5p": 71, "Ag 4d": 15, "Sn 5s": 7, "Sn 5p": 3, "Te 5s": 1, "the rest": 3}, "states_at_the_fermi_level_per_eV_per_atom_of_its_element": {"Ag 4d": 0.19, "Sn 5s": 0.17, "Sn 5p": 0.084, "Te 5s": 0.006, "Te 5p": 0.74}}, "structure": {"cell": {"a": 4.379, "c": 57.827}, "sites": [["Ag", "6c", 0, 0, 0.0856], ["Ag", "6c", 0, 0, 0.1815], ["Sn", "6c", 0, 0, 0.3656], ["Te", "3a", 0, 0, 0], ["Te", "6c", 0, 0, 0.1322], ["Te", "6c", 0, 0, 0.2695]], "relaxed_in": "r²SCAN+rVV10", "starting_structure": "a calculated one from the Alexandria database"}, "ground_state": {"method": "r²SCAN+rVV10", "program": "our DFT code", "energy_above_hull_meV_per_atom": 87, "magnetic_order": "none"}, "notes_on_the_results": {"notes": ["Part of Sn 5p lies far down, among the s bands, which pull its lower mark down to −11.1 eV, and can pull its centre too, which comes out at −4.01 eV, so neither is given as a value.", "Within 1.5 eV of the Fermi level the density of states, per eV and atom and averaged over about 0.1 eV, is highest (0.70) at −1.25 eV. Unaveraged, it is under 0.002, as in a gap or a very light band, from about +0.68 to +1.08 eV."]}, "run_times": {"this_property": ["Our DFT code, r²SCAN+rVV10 single point with density of states (11 atoms, 9×9×9 k-mesh, 17×17×17 k-mesh for the density of states): 1.7 min on 16 vCPUs (AMD EPYC)."]}}